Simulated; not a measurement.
{"formula": "Sc3CrFe8", "space_group": "R3m", "property": "magnetic ground state among collinear orders", "method": {"name": "r²SCAN", "program": "dft", "known_error": "On metals of V to Ni other than oxides and halides in our tests, it told rightly whether a magnet has a net moment or is an antiferromagnet in 82 of 96, made strong magnets' net moments 14% too large on average, and gave moments to 13 of 22 that have no magnetic order. Its competing phases and elements may have used any of our builds. Put on one zero, their energies agreed within 0.13 meV per atom in nine of ten, but about one magnetic run in fifty ended in another state."}, "notes": ["The moments are spins alone, and a site's is that within a sphere whose radius is about 0.4 of its atom's shortest bond.", "A label such as Sc1 counts that element's sites, in the structure's order.", "Moments that are too large can reverse the polarisation's sign, as they do in iron.", "r²SCAN puts the magnetic metals Cr, Fe and Co too low in energy beside many of their compounds, so one that has been made can seem unstable, most of all where that element is among its competing phases.", "In our tests r²SCAN made most magnetic metals' net moments too large, a few by over half. A weak moment can be several times too large, and even a large one may not be real."], "caution": "Some of these results are doubtful; see the notes after them.", "values": {"magnetic_order": "ferrimagnetic", "kind_of_order_is_decided_in_this_method": true, "net_moment_μB_per_formula_unit": 12.43, "magnetisation_T": 0.85, "site_moments_μB": {"Sc1": -0.5, "Sc2": -0.67, "Sc3": -0.62, "Cr": -3.69, "Fe1": 2.51, "Fe2": 2.56, "Fe3": 2.58, "Fe4": 2.52}, "spin_polarisation_at_fermi_level_percent": -64, "list_of_orders": [{"order": "the ground state's order (spins opposed in none of the Fe1–Fe3 pairs at 2.42 Å, none of the Fe1–Fe4 pairs at 2.43 Å, none of the Fe2–Fe3 pairs at 2.48 Å, none of the Fe2–Fe4 pairs at 2.49 Å and all of the Cr–Fe4 pairs at 2.83 Å)", "energy_meV_per_magnetic_atom": -97}, {"order": "spins opposed in all of the Fe1–Fe3 pairs at 2.42 Å, none of the Fe1–Fe4 pairs at 2.43 Å, none of the Fe2–Fe3 pairs at 2.48 Å, none of the Fe2–Fe4 pairs at 2.49 Å and none of the Cr–Fe4 pairs at 2.83 Å", "energy_meV_per_magnetic_atom": -27}, {"order": "spins opposed in none of the Fe1–Fe3 pairs at 2.42 Å, all of the Fe1–Fe4 pairs at 2.43 Å, none of the Fe2–Fe3 pairs at 2.48 Å, none of the Fe2–Fe4 pairs at 2.49 Å and none of the Cr–Fe4 pairs at 2.83 Å", "energy_meV_per_magnetic_atom": -23}, {"order": "parallel spins on Cr, Fe1, Fe2, Fe3 and Fe4 with Sc1, Sc2 and Sc3 opposed (1.1 μB on Cr)", "energy_meV_per_magnetic_atom": 0}]}, "structure": {"cell": {"a": 4.949, "c": 24.188}, "sites": [["Sc", "3a", 0, 0, 0], ["Sc", "3a", 0, 0, 0.1255], ["Sc", "3a", 0, 0, 0.5019], ["Cr", "3a", 0, 0, 0.6259], ["Fe", "3a", 0, 0, 0.3136], ["Fe", "3a", 0, 0, 0.8138], ["Fe", "9b", 0.1663, 0.8337, 0.898], ["Fe", "9b", 0.1661, 0.8339, 0.396]], "relaxed_in": "r²SCAN", "starting_structure": "a calculated one from the Alexandria database"}, "ground_state": {"method": "r²SCAN", "program": "dft", "energy_above_hull_meV_per_atom": 39}, "notes_on_the_results": {"notes": ["By their coarse meshes of k-points, the list's energies can be several meV off.", "The polarisation is averaged over about 0.1 eV, and is negative since it favours the minority spin.", "Spins are parallel out to 2.50 Å, and opposed in all of the Cr–Fe4 pairs at 2.88 Å and in all of the Cr–Fe3 pairs at 2.88 Å.", "This is the lowest state found from 65 collinear starts. The list's distances and energies, per Cr or Fe atom, are from rougher runs with fewer k-points, on the structure relaxed from parallel spins. With the two compared states relaxed and with the full k-points, this state lies 106 meV per Cr or Fe atom below the state whose large Cr and Fe spins are parallel. The list leaves out further states, from −19.7 up."]}}